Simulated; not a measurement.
{"film": "CoSi", "face": "CoSi(100)", "precursor": "Co(acac)2", "co_reactants": ["SiH2Cl2"], "abbreviations": {"Hacac": "acetylacetone (enol), C5H8O2", "acac": "acetylacetonate, C5H7O2"}, "about": "A calculated cycle of thermal atomic layer deposition (ALD), in growth on one face of the film itself, so it says nothing of nucleation on another material. Its values are calculated, and use a measurement only where they say so. The precursor and the process may never have been tried, and volatility wasn't calculated. * marks an adsorbed species, (g) a gas and (s) a solid. Formulas show which atoms are joined, and no multiple bonds.", "caveat": "In rev-vdW-DF2's tests of this slab with Cl, CO and an adatom, a finer k-mesh than the energies' moved an energy of adsorption by up to 0.008 eV (0.5%), a wider cell (where the site was the same) by 0.005 eV (0.3%), and more held layers by 0.01 eV (0.7%), where the percentages are of those energies' mean size. The clean slab has no moment in rev-vdW-DF2, but r²SCAN+rVV10 has a magnetic state that is 20 meV an atom lower, which isn't used.", "series": ["Thermal ALD on CoSi(100) with SiH2Cl2, in which the metal's precursor changes", "Thermal ALD on CoSi(100) from Co(acac)2, in which the co-reactant changes", "Thermal ALD from Co(acac)2 and SiH2Cl2, in which the film or its face changes"], "conditions": "Co(acac)2 at 10 Pa for 2 s, then SiH2Cl2 at 100 Pa for 10 s, each followed by 5 s in vacuum.", "method": {"slab": "The slab was cut from the crystal at rev-vdW-DF2's lattice (a = 4.419 Å), and is 7.5 Å thick, with its lowest 50% of atoms held and Co and Si outermost. In rev-vdW-DF2 it had the lowest surface energy, by only 1 to 3%, of 29 endings of 6 low-index faces that aren't polar, each in its smallest cell, at chemical potentials midway between those of the film's equilibria with its two neighbouring solids.", "dft": "Plane-wave PAW DFT in our DFT code. Each adsorbed fragment and each step was calculated alone on a slab about 11 to 14 Å wide. Learned potentials proposed poses and paths, and rev-vdW-DF2 gave the structures and the adsorbates' harmonic vibrations. r²SCAN+rVV10, optB88-vdW and RPBE are single points on those. optB88-vdW is close kin to rev-vdW-DF2, so their agreement shows little. RPBE has no dispersion, and can leave a molecule unbound on those structures, which acts as a false barrier to its landing, so its kinetics means little for bulky precursors. r²SCAN+rVV10 would make this slab a magnet, so for states with a moment it ran without spin, and rev-vdW-DF2's change with spin was added. ", "network": "The steps were listed by rule: the loss of each ligand, the scissions of small fragments, chosen transfers of H and of ligands, and the ways to volatile products. A step outside that list may be faster. A metal complex or silane that any of our cycles doses is taken only in the pose in which it lands, even where a step makes it on the face. Some have a form that is lower by 0.2 to about 2 eV, so such a step can be far too slow. A larger ligand breaks down only by the one or two routes that a rough search with the learned potential PET-MAD found easiest, and takes H in one order. That choice matters: for one Ru precursor, adding other cycles' carbon fragments cut the growth 7 to 600 times, and the precursor's own deposition thousands of times.", "rates": "Harmonic transition-state theory, on the adsorbates' own modes less a saddle's lowest, with those under 50 cm⁻¹ raised to that, and ideal gases with their full entropy. There's no tunnelling, and equivalent paths count once. Diffusion and a molecule's landing in its adsorbed state are assumed to have no barrier. An atom joins or leaves a solid, with no barrier, as a bare adatom. On a flat face a lone one usually lies well above the solid, so the last ligand may leave more easily at a real step or island. A metal atom can also do so with one of the face's O, as at a kink, and in a further run with one halogen. Either can give etching, which may or may not be real. Where DFT's layers of a compound film's own elements, or of Al or Zn, gather into islands, atoms also pass straight between those and the solids, which can speed etching as well as growth, though a step's values are a lone adatom's. Other atoms first have to leave theirs.", "simulation": "Our own mean-field rate equations, with 15 sites a nm² and nothing fitted to measurements, ran from the clean face for up to 100 cycles. Residues can go on building up for thousands, so even a growth that isn't marked as still changing may later fall, or stop. By-products never return, one with a metal, Si or B but no C or H leaves no faster than its vapour pressure in that functional allows (where it isn't also a reactant, and the calculated solids and 100 Pa of O2 can make it up; RPBE's is often many powers of ten above the others', and can give false etching), and the face keeps its structure. In a cycle, residues stay on top and block the face, and a solid that their chemical potentials favour is only noted. The precursor was also run by itself, on the steps that all its cycles on this face share, and once more with its metal's carbides, nitrides, oxides and phosphides free to grow and one atomic layer of the film within reach. Any carbon of its own can also become graphite, with no barrier, in a third such run, and in no other. In those three its own O, and its N except on a nitride, are crowded as its other fragments are. No other solid has a surface of its own, so the model can miss the growth of an oxide that ends a real window. The cycles ended sooner only where they repeated exactly, or were very slow to integrate. Any others are marked as still changing if their deposit varied by over 5% plus 0.005 atoms a nm² in the last 30, unless they swing. A swing's mean can depend on the time steps. The metal and each calculated compound of the film's two elements can grow, with no barrier to nucleation or to mixing, though a bare metal atom reaches a compound only through its pure solid, and one atomic layer of the earlier film can react in each cycle, or in the whole of a reactant's run by itself. Many windows rest on that depth. Si or B that nothing takes up stays adsorbed, so its dose limits itself by assumption. Bare foreign adatoms that are under 1e-20 a site name no solid, unless the face also holds islands of them, or bare carbon chains.", "crowding": "A fragment's binding weakens as in DFT's layers of it, or of one with the same two or more atoms other than H, and steeply beyond the densest, which a small cell can make too sharp for a large ligand. Any other, and NH3, is raised by the layer's spreading pressure times its van der Waals footprint, and if it's volatile by at most its binding. Any attraction in DFT's layers is left out, unless single atoms gather into islands. A gas with a calculated vapour pressure counts as volatile above 1e-4 Pa, a sharp switch that can itself start or stop the growth. Only this cycle's own layers lend their curves, so another cycle on this face may crowd the same fragment differently. A molecule that may lie on top of the layer takes almost no room, so one that evaporates slowly can pile up past a layer. A metal complex's saddle is raised as its reactants are, and any other by the mean of its two sides. There are no hydrogen bonds between unlike species, so NH3 and H2O are hindered too much. In 5678 of our rev-vdW-DF2 calculations of a fragment or a saddle in a layer of another, made after this rule was chosen, the mean rise was 0.52 eV, and 0.80 eV by this rule, whose mean error was 0.50 eV (77% of the rises' mean size). 40% of those layers were of O, CO, Cl or F, and 75% on pure metals. A full layer can jam, since a step's products need their whole size in it, which can give a false lack of growth. Growth can be very sensitive to those sizes: making one residue 7% smaller cut one cycle's a hundredfold, and giving fragments that differ only in H their own sizes, in place of one, moved some onsets by over 200 K, in several functionals alike. The model also assumes that H crowds only H, that bare metal atoms crowd only each other, that a co-reactant's own O, N, halogen, Si, B, Al or Zn species crowd only each other (but for O beside a halide or oxide precursor), and that all the rest crowd each other. In DFT's layers those groups do crowd each other. The assumption stands in for a real layer's defects and for reactions on top of it, so the groups' amounts can add up to more than a real face holds. One further run has a single group. Where a layer was calculated in two cells, and its lone fragment binds more strongly in the wider one than in the narrower, that gain is left out, as is any smaller repulsion."}, "checks_against_measurements": ["This model missed our pass mark against published processes (70% of each outcome right, and temperatures within 50 K, better than guessing their median and 75% in order). So did an earlier version, whose cases guided its changes. It ran at its own doses, on flat faces, and is fitted to no case, but wasn't built blind to any. Growth counted, self-limited or not, at any temperature that the paper tried, unless one foreign solid stayed favoured. The figures are rev-vdW-DF2's. Its new cases are too few for a pass. Of 6 processes that grew the metal, it grew it in 3, but all of those are just old cases with one more dose. In 6 that grew an oxide or a nitride, it grew no metal, but nothing else either. For 7 precursors, its temperatures of decomposition were a mean 219 K from the published ones (42% of the absolute temperature; +162 K with its sign), or 120 K (23%; +40 K) if their carbon can become graphite, against 85 K for guessing their median. Many of the published ones are only upper bounds, and one is disputed. On the old cases, which are no test of the changes, it grew the metal in 19 of the 24 that did (RPBE in 4, and rev-vdW-DF2 in 2 if every adsorbate crowds every other), and wrongly in 3 of the 11 that didn't. It was off by 78 K (16%; +58 K) in 18 lowest reported temperatures of growth, against 47 K for guessing, and by 267 K (50%; +255 K) in 8 of decomposition, or 126 K (24%; +37 K) with graphite, against 86 K. Temperatures outside 50 to 650 °C count as those ends, and without graphite 9 of the 15 precursors didn't decompose below 650 °C. Most of the processes that grew the metal burn the ligands of Ru, Rh or Ir, and none confirms the model's growth from a chloride, or of a silicide or an aluminide.", "Against the tabulated enthalpies of 26 whole reactions of 12 precursors (halides, carbonyls and RuO₄), for each molecule of precursor, the mean absolute error was 1.57 eV (47% of the mean size) in rev-vdW-DF2, 1.59 (47%) in r²SCAN+rVV10, 1.94 (57%) in optB88-vdW and 1.76 (52%) in RPBE. Every one was too far uphill in every method, so the methods' spread doesn't show this error. VASP repeated three of them in all but RPBE, and was a further 0.05 to 0.36 eV uphill (2% to 13% of the error). In rev-vdW-DF2, 93 differences between them of over 0.3 eV (5.1 on average) were 15% off, and 95% had the right sign. So rev-vdW-DF2 missed our pass mark (0.5 eV and 15%). For 3 that burn two precursors' ligands, the mean absolute error was 5.53 eV (8.9% of the mean size) in rev-vdW-DF2, 4.46 (7.1%) in r²SCAN+rVV10, 5.67 (9.1%) in optB88-vdW and 4.88 (7.8%) in RPBE. So rev-vdW-DF2 missed our pass mark (the same).", "Against 15 barriers of small molecules on Ru, Rh, Ir and NiAl, derived from measurements (three are those of functionals that match molecular beams, one of them RPBE), the mean absolute error was 0.41 eV (46% of the mean size) in rev-vdW-DF2, 0.50 (55%) in r²SCAN+rVV10, 0.35 (39%) in optB88-vdW and 0.16 (18%) in RPBE. On average rev-vdW-DF2 put the 7 from the gas 0.56 eV (77%) too low, the 5 splittings on the surface 0.29 eV (31%) too low and the 3 recombinations 0.28 eV (22%) too high. In rev-vdW-DF2, 29 differences between them of over 0.2 eV (0.87 on average) were 58% off, and 86% had the right sign. So rev-vdW-DF2 missed our pass mark (0.2 eV and 25%, with differences under 50% off and 85% right in sign). RPBE met it. Trends between faces are barely tested. No measured case had a halogen, a precursor or a large ligand, or was on Mo or a silicide.", "Against 9 binding energies of H, O and small molecules on Ru, Rh and Ir, derived from measurements, the mean absolute error was 0.33 eV (29% of the mean size) in rev-vdW-DF2, 0.49 (43%) in r²SCAN+rVV10, 0.33 (29%) in optB88-vdW and 0.29 (25%) in RPBE. In rev-vdW-DF2, all of them were too strong. RPBE's error is mostly that of NH₃ and two alkanes, which it binds too weakly or not at all. In rev-vdW-DF2, 7 differences between them of over 0.2 eV (0.61 on average) were 25% off, and 100% had the right sign. So rev-vdW-DF2 missed our pass mark (0.2 eV and 25%, with differences under 50% off and 85% right in sign). Trends between faces are barely tested. No measured case had a halogen, a precursor or a large ligand, or was on Mo or a compound."], "this_network": {"fragments": 83, "steps": {"with a saddle": 118, "with no saddle on their lowest proposed path": 1, "with an estimated top": 2, "dropped, since a fragment of theirs falls apart by itself": 1}, "layers": 17}, "how_steps_are_given": "Each functional's list is the reaction energy and the barrier (electronic, in eV), and log10 of the rate constant per second at 200, 300 and 400 °C. All are for the bare face, and count from reactants that lie apart, so crowding changes them. A rate is the constant times each reactant's coverage, and a landing's is for one site at its dose's pressure. The bonds and the prefactor are rev-vdW-DF2's, and the prefactor goes with the electronic barrier at 300 °C. The lists of fastest steps rank only scissions, chosen transfers and desorption, and not additions or most other reverse steps, which may be faster.", "cycle": {"simulation": "rev-vdW-DF2's at 400 °C", "outcome": "self-limited growth, off the film's composition, with solid C favoured", "its last cycle's balance for each Co atom, to two figures, without traces but with side reactions, which an endless supply of gas can make huge": "Co(acac)2(g) + 22000 SiH2Cl2(g) → CoSi2(s) + SiHCl3(g) + 22000 SiCl2(g) + 0.17 CO2(g) + 3.4 C2H2(g) + 2.9 CO(g) + 22000 H2(g) + 3 HCl(g) + 0.8 H2O(g)", "route": "One closed route along that cycle's net flows, for one unit of CoSi2. Others run beside it, so its net reaction needn't be the balance.", "net": {"reaction": "Co(acac)2(g) + 2 SiH2Cl2(g) → CoSi2(s) + 3 C2H2(g) + 4 CO(g) + 4 H2(g) + 4 HCl(g)", "electronic energy, and free energy at 200, 300 and 400 °C with each gas at 1 bar, in eV": {"rev-vdW-DF2": [14.52, 4.92, 3.23, 1.52], "r²SCAN+rVV10": [16.34, 6.74, 5.05, 3.34], "optB88-vdW": [14.68, 5.08, 3.39, 1.68], "RPBE": [13.02, 3.42, 1.73, 0.03]}, "agreement": "The functionals agree on the sign at 300 °C, where they differ by up to 3.32 eV, or 99% of its mean size.", "by_other_methods": {"about": "Enthalpy at 298 K, partly from measurement. The gases and the solid's free atoms are in each method, in Gaussians, with rev-vdW-DF2's vibrations. The atoms condense by their elements' measured enthalpies of sublimation (CRC Handbook, 2000), and a compound forms from its elements in rev-vdW-DF2. It has no spin–orbit coupling, whose lowering of a heavy atom would put deposition further downhill. No rate or simulation uses it. Against the tabulated enthalpies of 12 reductions of gaseous halides and oxides by H₂, the mean absolute error was 0.46 eV (20% of the mean size) in ωB97M-V, 0.55 (23%) in ωB97M(2) and 0.35 (15%) in CCSD(T). So ωB97M-V missed our pass mark (0.5 eV and 15%). On the 26 reactions by which the slabs' methods were checked, the mean absolute error was 0.72 eV (21% of the mean size) in ωB97M-V, 0.85 (25%) in ωB97M(2) and 0.32 (9.4%) in CCSD(T). On the 3 that burn ligands, the mean absolute error was 1.68 eV (2.7% of the mean size) in ωB97M-V, 1.68 (2.7%) in ωB97M(2) and 0.32 (2.1%) in CCSD(T) (on the 1 that gave a value). No scored case had Rh or Ir. The double hybrid ωB97M(2) can break down on Ni and Co complexes: it gives 4.0 eV for Ni(CO)4 → Ni + 4 CO, over twice CCSD(T)'s 1.9. No scored case had Co.", "enthalpy_at_25_°C_eV": {"ωB97M-V": 12.33, "ωB97M(2)": 12.11}}}, "doses": [{"dose": "Co(acac)2", "sum": "Co(acac)2(g) + Si* → CoSi(s) + 3 C2H2(g) + 2 CO(g) + 4 H2(g) + C2* + 2 O*", "steps": [{"step": "Co(acac)2(g) → Co(acac)2*", "rev-vdW-DF2": [-2.9, 0.0, 3.7, 3.7, 3.6], "r²SCAN+rVV10": [-2.81, 0.0, 3.7, 3.7, 3.6], "optB88-vdW": [-3.03, 0.0, 3.7, 3.7, 3.6], "RPBE": [-0.23, 0.0, -1.0, -1.3, -1.4]}, {"step": "Co(acac)2* → Co(acac)* + acac*", "note": "Its top is the highest of several saddles.", "rev-vdW-DF2": [-0.65, 6.2, 7.6, 8.6], "r²SCAN+rVV10": [-0.54, 4.1, 5.8, 7.1], "optB88-vdW": [-0.44, 0.79, 6.0, 7.4, 8.4], "RPBE": [-0.45, 8.4, 9.4, 10.1], "bonds_at_the_saddle": "Co–O 1.94 Å", "log10_prefactor": 14.4}, {"step": "Co(acac)* → Co(CH3C(O)CHC(CH2)O)* + H*", "rev-vdW-DF2": [0.19, 0.84, 4.6, 6.0, 7.0], "r²SCAN+rVV10": [0.05, 5.4, 6.7, 7.5], "optB88-vdW": [0.21, 0.94, 3.5, 5.1, 6.2], "RPBE": [0.17, 0.91, 3.9, 5.4, 6.5], "bonds_at_the_saddle": "C–H 1.56 Å", "log10_prefactor": 13.4}, {"step": "Co(CH3C(O)CHC(CH2)O)* → Co* + CH3C(O)CHC(CH2)O*", "note": "Its top is the highest of several saddles.", "rev-vdW-DF2": [0.41, 1.26, 0.2, 2.5, 4.1], "r²SCAN+rVV10": [0.66, -1.8, 0.9, 2.8], "optB88-vdW": [0.38, 1.21, 0.7, 2.9, 4.5], "RPBE": [0.42, 1.16, 1.2, 3.4, 4.9], "bonds_at_the_saddle": "Co–O 2.04 Å", "log10_prefactor": 13.6}, {"step": "acac* → CH3C(O)CHC(CH2)O* + H*", "rev-vdW-DF2": [0.12, 0.68, 6.4, 7.5, 8.3], "r²SCAN+rVV10": [0.13, 0.69, 6.2, 7.4, 8.2], "optB88-vdW": [0.09, 0.71, 6.0, 7.2, 8.0], "RPBE": [0.13, 0.69, 6.3, 7.4, 8.2], "bonds_at_the_saddle": "C–H 1.59 Å", "log10_prefactor": 13.5}, {"step": "CH3C(O)CHC(CH2)O* → CH3CCHC(CH2)O* + O*", "times": "2", "rev-vdW-DF2": [0.04, 1.34, -0.7, 1.7, 3.4], "r²SCAN+rVV10": [0.09, 1.43, -1.6, 0.9, 2.7], "optB88-vdW": [0.05, 1.38, -1.1, 1.3, 3.1], "RPBE": [0.27, 1.45, -1.9, 0.7, 2.5], "bonds_at_the_saddle": "C–O 1.98 Å", "log10_prefactor": 13.5}, {"step": "CH3CCHC(CH2)O* → CH3CCHCCH2* + O*", "times": "2", "rev-vdW-DF2": [-0.41, 0.87, 3.6, 5.2, 6.3], "r²SCAN+rVV10": [-0.64, 0.83, 4.1, 5.6, 6.6], "optB88-vdW": [-0.36, 0.91, 3.2, 4.9, 6.0], "RPBE": [-0.29, 1.15, 0.6, 2.7, 4.2], "bonds_at_the_saddle": "C–O 1.98 Å", "log10_prefactor": 12.9}, {"step": "CH3CCHCCH2* → CH3CCHCCH* + H*", "times": "2", "rev-vdW-DF2": [-0.08, 0.29, 10.8, 11.2, 11.5], "r²SCAN+rVV10": [-0.09, 0.31, 10.7, 11.1, 11.4], "optB88-vdW": [-0.06, 0.34, 10.4, 10.9, 11.2], "RPBE": [-0.07, 0.31, 10.7, 11.1, 11.4], "bonds_at_the_saddle": "C–H 1.61 Å", "log10_prefactor": 13.8}, {"step": "CH3CCHCCH* → CH2CCHCCH* + H*", "times": "2", "rev-vdW-DF2": [0.55, 0.9, 4.4, 5.9, 6.9], "r²SCAN+rVV10": [0.58, 0.93, 4.1, 5.6, 6.7], "optB88-vdW": [0.54, 0.93, 4.1, 5.7, 6.8], "RPBE": [0.65, 1.03, 3.1, 4.8, 6.0], "bonds_at_the_saddle": "C–H 1.84 Å", "log10_prefactor": 13.8}, {"step": "CH2CCHCCH* → CH2CCHC* + CH*", "times": "2", "rev-vdW-DF2": [0.71, 1.63, -3.7, -0.7, 1.4], "r²SCAN+rVV10": [0.66, 1.76, -5.0, -1.9, 0.4], "optB88-vdW": [0.7, 1.63, -3.7, -0.7, 1.4], "RPBE": [0.8, 1.75, -5.0, -1.8, 0.4], "bonds_at_the_saddle": "C–C 2.13 Å", "log10_prefactor": 13.6}, {"step": "CH2CCHC* → CH2CCC* + H*", "times": "2", "rev-vdW-DF2": [0.64, 1.16, 2.1, 4.0, 5.4], "r²SCAN+rVV10": [1.14, 2.4, 4.3, 5.6], "optB88-vdW": [0.7, 1.24, 1.3, 3.4, 4.9], "RPBE": [0.78, 1.36, 0.0, 2.3, 4.0], "bonds_at_the_saddle": "C–H 1.81 Å", "log10_prefactor": 14.3}, {"step": "CH2CCC* → CH2C* + C2*", "times": "2", "rev-vdW-DF2": [0.65, 1.21, 0.8, 3.0, 4.5], "r²SCAN+rVV10": [0.55, 1.18, 1.1, 3.2, 4.7], "optB88-vdW": [0.63, 1.23, 0.6, 2.8, 4.4], "RPBE": [0.63, 1.29, 0.0, 2.3, 3.9], "bonds_at_the_saddle": "C–C 2.05 Å", "log10_prefactor": 13.6}, {"step": "CH2C* → CHC* + H*", "times": "2", "rev-vdW-DF2": [0.65, 0.84, 5.5, 6.8, 7.7], "r²SCAN+rVV10": [0.64, 0.85, 5.3, 6.6, 7.6], "optB88-vdW": [0.62, 0.92, 4.5, 6.0, 7.1], "RPBE": [0.52, 1.0, 3.7, 5.4, 6.5], "bonds_at_the_saddle": "C–H 1.78 Å", "log10_prefactor": 14.1}, {"step": "CH* + O* → HCO*", "times": "2", "rev-vdW-DF2": [0.41, 1.23, 0.2, 2.5, 4.1], "r²SCAN+rVV10": [0.56, 1.32, -0.8, 1.6, 3.3], "optB88-vdW": [0.47, 1.32, -0.8, 1.6, 3.3], "RPBE": [0.11, 1.05, 2.1, 4.0, 5.4], "bonds_at_the_saddle": "C–O 1.89 Å", "log10_prefactor": 13.3}, {"step": "HCO* → CO* + H*", "times": "2", "rev-vdW-DF2": [-0.78, 0.49, 8.7, 9.6, 10.2], "r²SCAN+rVV10": [-0.82, 0.61, 7.5, 8.6, 9.4], "optB88-vdW": [0.47, 9.0, 9.8, 10.4], "RPBE": [-0.9, 0.36, 10.1, 10.7, 11.2], "bonds_at_the_saddle": "C–H 1.13 Å", "log10_prefactor": 13.9}, {"step": "C2* + H* → CHC*", "rev-vdW-DF2": [-0.45, 0.38, 9.4, 10.1, 10.6], "r²SCAN+rVV10": [-0.34, 0.38, 9.4, 10.1, 10.6], "optB88-vdW": [-0.58, 0.42, 9.0, 9.8, 10.3], "RPBE": [-0.64, 0.43, 8.8, 9.6, 10.2], "bonds_at_the_saddle": "C–H 1.66 Å", "log10_prefactor": 13.4}, {"step": "CHC* + H* → C2H2*", "times": "3", "rev-vdW-DF2": [-0.6, 0.18, 10.6, 10.9, 11.1], "r²SCAN+rVV10": [0.17, 10.8, 11.1, 11.3], "optB88-vdW": [-0.53, 0.3, 9.3, 9.9, 10.3], "RPBE": [-0.45, 0.52, 7.1, 8.0, 8.7], "bonds_at_the_saddle": "C–H 1.78 Å", "log10_prefactor": 12.5}, {"step": "C2H2* → C2H2(g)", "times": "3", "rev-vdW-DF2": [2.07, 2.07, -4.1, -0.4, 2.2], "r²SCAN+rVV10": [2.26, 2.26, -6.2, -2.1, 0.7], "optB88-vdW": [1.93, 1.93, -2.7, 0.8, 3.2], "RPBE": [1.34, 1.34, 3.7, 6.0, 7.7], "log10_prefactor": 17.8}, {"step": "CO* → CO(g)", "times": "2", "rev-vdW-DF2": [2.08, 2.08, -5.6, -1.9, 0.6], "r²SCAN+rVV10": [2.26, 2.26, -7.5, -3.5, -0.7], "optB88-vdW": [2.04, 2.04, -5.2, -1.6, 0.9], "RPBE": [1.72, 1.72, -1.7, 1.3, 3.4], "log10_prefactor": 16.4}, {"step": "2 H* → H2*", "times": "4", "rev-vdW-DF2": [-0.21, 0.22, 11.6, 12.0, 12.3], "r²SCAN+rVV10": [-0.26, 0.16, 12.2, 12.5, 12.7], "optB88-vdW": [-0.2, 0.26, 11.1, 11.6, 11.9], "RPBE": [-0.21, 0.26, 11.1, 11.6, 11.9], "bonds_at_the_saddle": "H–H 1.97 Å", "log10_prefactor": 13.9}, {"step": "H2* → H2(g)", "times": "4", "rev-vdW-DF2": [0.66, 0.66, 8.5, 9.6, 10.3], "r²SCAN+rVV10": [0.83, 0.83, 6.6, 8.0, 9.0], "optB88-vdW": [0.59, 0.59, 9.2, 10.2, 10.8], "RPBE": [0.44, 0.44, 10.8, 11.5, 11.9], "log10_prefactor": 15.3}, {"step": "Co* → Co(s)", "note": "r²SCAN+rVV10's energy is left out, since the adatom's borrowed change with spin wouldn't cancel against the solid's own. That functional's simulation still uses it.", "reaction_energy_eV": {"rev-vdW-DF2": -1.12, "optB88-vdW": -1.08, "RPBE": -0.96}}, {"step": "1/2 Co(s) + Si* → 1/2 CoSi2(s)", "times": "2", "reaction_energy_eV": {"rev-vdW-DF2": -0.59, "r²SCAN+rVV10": -0.55, "optB88-vdW": -0.58}}, {"step": "CoSi2(s) → CoSi(s) + Si*", "reaction_energy_eV": {"rev-vdW-DF2": 0.09, "r²SCAN+rVV10": 0.16, "optB88-vdW": 0.17, "RPBE": 0.09}}]}, {"dose": "SiH2Cl2", "sum": "CoSi(s) + 2 SiH2Cl2(g) + C2* + 2 O* → CoSi2(s) + 2 CO(g) + 4 HCl(g) + Si*", "steps": [{"step": "SiH2Cl2(g) → SiH2Cl2*", "times": "2", "rev-vdW-DF2": [-1.66, 0.0, 4.9, 4.9, 4.8], "r²SCAN+rVV10": [-1.88, 0.0, 4.9, 4.9, 4.8], "optB88-vdW": [-1.6, 0.0, 4.9, 4.9, 4.8], "RPBE": [-0.72, 0.0, 4.9, 4.9, 4.8]}, {"step": "SiH2Cl2* → SiHCl2* + H*", "times": "2", "rev-vdW-DF2": [-0.08, 0.3, 10.6, 11.1, 11.4], "r²SCAN+rVV10": [-0.15, 0.34, 10.2, 10.8, 11.2], "optB88-vdW": [0.06, 0.33, 10.3, 10.8, 11.2], "RPBE": [0.02, 0.32, 10.4, 10.9, 11.3], "bonds_at_the_saddle": "Si–H 2.65 Å", "log10_prefactor": 13.7}, {"step": "SiHCl2* → SiHCl* + Cl*", "times": "2", "rev-vdW-DF2": [0.13, 0.19, 10.7, 11.1, 11.3], "r²SCAN+rVV10": [0.16, 0.19, 10.8, 11.1, 11.4], "optB88-vdW": [0.11, 0.2, 10.7, 11.0, 11.3], "RPBE": [0.15, 0.2, 10.7, 11.0, 11.3], "bonds_at_the_saddle": "Si–Cl 2.82 Å", "log10_prefactor": 12.8}, {"step": "SiHCl* → SiCl* + H*", "times": "2", "rev-vdW-DF2": [0.07, 0.26, 10.9, 11.3, 11.6], "r²SCAN+rVV10": [0.17, 0.22, 11.2, 11.6, 11.9], "optB88-vdW": [0.08, 0.28, 10.7, 11.2, 11.5], "RPBE": [0.1, 0.15, 12.0, 12.3, 12.5], "bonds_at_the_saddle": "Si–H 2.40 Å", "log10_prefactor": 13.6}, {"step": "C2* + H* → CHC*", "values": "as above"}, {"step": "CHC* → CH* + C*", "rev-vdW-DF2": [0.55, 1.47, -2.7, 0.0, 1.8], "r²SCAN+rVV10": [0.52, 1.49, -2.9, -0.2, 1.7], "optB88-vdW": [0.56, 1.55, -3.5, -0.7, 1.3], "RPBE": [1.03, 1.78, -6.0, -2.7, -0.5], "bonds_at_the_saddle": "C–C 2.17 Å", "log10_prefactor": 12.9}, {"step": "CH* + O* → HCO*", "values": "as above"}, {"step": "HCO* → CO* + H*", "values": "as above"}, {"step": "C* + O* → CO*", "rev-vdW-DF2": [-1.45, 1.29, -0.3, 2.1, 3.7], "r²SCAN+rVV10": [-1.52, 1.33, -0.7, 1.8, 3.5], "optB88-vdW": [-1.36, 1.43, -1.8, 0.9, 2.7], "RPBE": [-2.04, 0.99, 2.9, 4.7, 6.0], "bonds_at_the_saddle": "C–O 1.86 Å", "log10_prefactor": 13.4}, {"step": "CO* → CO(g)", "times": "2", "values": "as above"}, {"step": "SiCl* + H* → HCl* + Si*", "times": "4", "rev-vdW-DF2": [0.96, 1.04, 2.7, 4.5, 5.8], "r²SCAN+rVV10": [0.96, 1.12, 1.8, 3.8, 5.2], "optB88-vdW": [1.07, 2.3, 4.2, 5.6], "RPBE": [0.86, 1.06, 2.5, 4.4, 5.7], "bonds_at_the_saddle": "Si–Cl 3.53 Å, Cl–H 1.52 Å", "log10_prefactor": 13.7}, {"step": "CoSi(s) + Si* → CoSi2(s)", "reaction_energy_eV": {"rev-vdW-DF2": -0.09, "r²SCAN+rVV10": -0.16, "optB88-vdW": -0.17, "RPBE": -0.09}}, {"step": "HCl* → HCl(g)", "times": "4", "rev-vdW-DF2": [0.47, 0.47, 10.0, 10.7, 11.2], "r²SCAN+rVV10": [8.9, 9.8, 10.4], "optB88-vdW": [0.47, 0.47, 10.0, 10.7, 11.2], "RPBE": [0.04, 0.04, 13.0, 13.1, 13.1], "log10_prefactor": 14.8}, {"step": "Cl* + Si* → SiCl*", "times": "2", "rev-vdW-DF2": [-0.03, 0.06, 11.9, 12.1, 12.1], "r²SCAN+rVV10": [0.03, 0.13, 11.2, 11.4, 11.6], "optB88-vdW": [-0.04, 0.05, 12.0, 12.1, 12.2], "RPBE": [0.03, 0.12, 11.3, 11.5, 11.7], "bonds_at_the_saddle": "Si–Cl 3.07 Å", "log10_prefactor": 12.6}]}]}, "competing_reactions": {"fastest_steps_of_each_reactant_and_ligand": {"Co(acac)2*": [{"step": "Co(acac)2* → Co(acac)* + acac*", "values": "as above"}, {"step": "Co(acac)2* → Co(CH3C(O)CHC(CH2)O)(acac)* + H*", "rev-vdW-DF2": [0.15, 0.61, 6.0, 6.9, 7.6], "r²SCAN+rVV10": [0.07, 0.55, 6.7, 7.5, 8.1], "optB88-vdW": [0.21, 0.72, 4.9, 6.0, 6.8], "RPBE": [0.38, 0.86, 3.3, 4.7, 5.7], "bonds_at_the_saddle": "C–H 1.59 Å", "log10_prefactor": 12.3}, {"step": "Co(acac)2* + H* → Co(acac)* + Hacac*", "note": "Its top is the highest of several saddles.", "rev-vdW-DF2": [-0.37, 1.42, 0.0, 2.5, 4.3], "r²SCAN+rVV10": [-0.14, 1.66, -2.5, 0.4, 2.5], "optB88-vdW": [-0.13, 1.52, -1.0, 1.7, 3.6], "RPBE": [-0.26, 1.23, 2.0, 4.2, 5.7], "bonds_at_the_saddle": "Co–O 3.34 Å, O–H 1.36 Å", "log10_prefactor": 15.0}, {"step": "Co(acac)2* → Co(acac)2(g)", "rev-vdW-DF2": [2.9, 2.9, -10.8, -5.5, -1.8], "r²SCAN+rVV10": [2.81, 2.81, -9.8, -4.7, -1.1], "optB88-vdW": [3.03, 3.03, -12.1, -6.6, -2.8], "RPBE": [0.23, 0.23, 13.0, 13.1, 13.1], "log10_prefactor": 20.0}], "SiH2Cl2*": [{"step": "SiH2Cl2* → SiHCl2* + H*", "values": "as above"}, {"step": "SiH2Cl2* → SiH2Cl* + Cl*", "rev-vdW-DF2": [-0.2, 0.42, 8.5, 9.3, 9.9], "r²SCAN+rVV10": [-0.28, 0.46, 8.1, 9.0, 9.6], "optB88-vdW": [-0.08, 0.41, 8.7, 9.4, 10.0], "RPBE": [-0.05, 0.38, 9.0, 9.7, 10.2], "bonds_at_the_saddle": "Si–Cl 2.92 Å", "log10_prefactor": 13.0}, {"step": "SiH2Cl2* → SiH2Cl2(g)", "rev-vdW-DF2": [1.66, 1.66, -0.3, 2.7, 4.7], "r²SCAN+rVV10": [1.88, 1.88, -2.5, 0.8, 3.2], "optB88-vdW": [1.6, 1.6, 0.4, 3.2, 5.2], "RPBE": [0.72, 0.72, 9.8, 11.0, 11.8], "log10_prefactor": 17.3}], "acac*": [{"step": "acac* → CH3C(O)CHC(CH2)O* + H*", "values": "as above"}, {"step": "acac* → CH3CCHC(CH3)O* + O*", "rev-vdW-DF2": [-0.05, 0.83, 3.6, 5.1, 6.2], "r²SCAN+rVV10": [-0.11, 0.86, 3.3, 4.8, 5.9], "optB88-vdW": [-0.04, 0.85, 3.4, 4.9, 6.0], "RPBE": [0.26, 1.07, 1.1, 3.0, 4.4], "bonds_at_the_saddle": "C–O 2.10 Å", "log10_prefactor": 12.4}]}, "the_precursor_alone": {"about": "One dose and purge of the precursor on the clean face at 400 °C, in rev-vdW-DF2's simulation.", "gases_given_off_less_taken_up_per_nm2": {"H2(g)": 8.0, "CO(g)": 2.0, "Co(acac)2(g)": -1.4, "CH2CCHCCH(g)": 0.59, "C2H2(g)": 0.41, "CO2(g)": 0.2, "H2O(g)": 0.041}, "left_on_each_nm2": {"C2*": 3.9, "O*": 3.1}, "doubt": "For its gases to leave at 400 °C, the model's crowding has to weaken their binding: CH2CCHCCH's by at least 1.1 eV. On a real face they may stay, or react in another way.", "one_of_its_routes": "CoSi(s) + Co(acac)2(g) → Co2Si(s) + 2 CH2CCHCCH(g) + 3 H2(g) + 4 O*", "steps": [{"step": "Co(acac)2(g) → Co(acac)2*", "values": "as above"}, {"step": "Co(acac)2* → Co(acac)* + acac*", "values": "as above"}, {"step": "Co(acac)* → Co(CH3C(O)CHC(CH2)O)* + H*", "values": "as above"}, {"step": "Co(CH3C(O)CHC(CH2)O)* → Co* + CH3C(O)CHC(CH2)O*", "values": "as above"}, {"step": "acac* → CH3C(O)CHC(CH2)O* + H*", "values": "as above"}, {"step": "CH3C(O)CHC(CH2)O* → CH3CCHC(CH2)O* + O*", "times": "2", "values": "as above"}, {"step": "CH3CCHC(CH2)O* → CH3CCHCCH2* + O*", "times": "2", "values": "as above"}, {"step": "CH3CCHCCH2* → CH3CCHCCH* + H*", "times": "2", "values": "as above"}, {"step": "CH3CCHCCH* → CH2CCHCCH* + H*", "times": "2", "values": "as above"}, {"step": "CH2CCHCCH* → CH2CCHCCH(g)", "times": "2", "rev-vdW-DF2": [4.0, 4.0, -21.5, -14.2, -9.1], "r²SCAN+rVV10": [4.45, 4.45, -26.3, -18.1, -12.4], "optB88-vdW": [3.79, 3.79, -19.3, -12.4, -7.5], "RPBE": [2.58, 2.58, -6.4, -1.7, 1.5], "log10_prefactor": 21.0}, {"step": "2 H* → H2*", "times": "3", "values": "as above"}, {"step": "H2* → H2(g)", "times": "3", "values": "as above"}, {"step": "Co* → Co(s)", "values": "as above"}, {"step": "2 CoSi(s) → Co2Si(s) + Si*", "reaction_energy_eV": {"rev-vdW-DF2": 0.94, "r²SCAN+rVV10": 0.9, "optB88-vdW": 0.84, "RPBE": 0.96}}, {"step": "Co(s) + Si* → CoSi(s)", "reaction_energy_eV": {"rev-vdW-DF2": -1.09, "r²SCAN+rVV10": -0.94, "optB88-vdW": -1.0, "RPBE": -1.05}}]}, "by_thermodynamics": {"about": "Each reactant's most favourable overall reaction by itself or with the film, whatever its rate, among the calculated solids and this network's gases, by rev-vdW-DF2's free energy at 300 °C.", "Co(acac)2": {"reaction": "5 CoSi(s) + Co(acac)2(g) → 3 Co2Si(s) + 2 SiO2(s) + 13/2 C(s) + 7/2 CH4(g)", "electronic energy, and free energy at 200, 300 and 400 °C with each gas at 1 bar, in eV": {"rev-vdW-DF2": [-10.74, -11.93, -12.14, -12.33], "r²SCAN+rVV10": [-11.28, -12.47, -12.67, -12.86], "optB88-vdW": [-11.49, -12.68, -12.88, -13.07], "RPBE": [-9.0, -10.19, -10.39, -10.59]}, "agreement": "The functionals agree on the sign at 300 °C, where they differ by up to 2.49 eV, or 21% of its mean size."}, "SiH2Cl2": {"reaction": "1/2 CoSi(s) + SiH2Cl2(g) → 1/2 CoSi2(s) + 1/2 SiCl4(g) + H2(g)", "electronic energy, and free energy at 200, 300 and 400 °C with each gas at 1 bar, in eV": {"rev-vdW-DF2": [-0.19, -0.37, -0.4, -0.44], "r²SCAN+rVV10": [-0.21, -0.4, -0.43, -0.46], "optB88-vdW": [-0.14, -0.33, -0.36, -0.39], "RPBE": [-0.03, -0.21, -0.24, -0.27]}, "agreement": "The functionals agree on the sign at 300 °C, where they differ by up to 0.19 eV, or 53% of its mean size."}}, "decomposition_in_the_gas": {"method": "Single points in Gaussian bases in our DFT code, on PBE0-D3(BJ) structures, for the single steps that a search with the learned potential OrbMol-v2 found likeliest. Saddles have transition-state theory's rates, and bonds that break without one a ceiling, from rejoining at every collision. The rates are for 10 Pa of the vapour in 100 Pa of N2, and are forward ones alone, so less is lost where the products rejoin. Surfaces, chains and routes of several steps aren't counted, and can be far faster. Against 5 measured rates of silanes' and aluminium alkyls' eliminations at high pressure, the rates were off by a mean factor of 18.1 in ωB97M-V, 19.8 in PBE0-D3(BJ) and 86.0 in r²SCAN-D4. As free-energy barriers, in ωB97M-V, 8 differences between them of over 0.2 eV (0.68 on average) were 29% off, and 100% had the right sign. So ωB97M-V missed our pass mark (tenfold, with differences under 50% off and 85% right in sign). No transition metal's rate was checked, nor the slowing at low pressure. These rates aren't in the simulation.", "Co(acac)2": {"fastest_at_400_°C": "Co(acac)2 → Co(acac)(CH3) + CH3C(O)CHCO", "log10 of a ceiling on the calculated channels' forward rate per second at 200, 300 and 400 °C": {"ωB97M-V": [-13.3, -8.4, -4.9], "PBE0-D3(BJ)": [-13.6, -8.6, -5.1], "r²SCAN-D4": [-11.6, -6.2, -3.0], "ωB97M(2)": [-12.9, -8.0, -4.6]}}, "SiH2Cl2": {"fastest_at_400_°C": "SiH2Cl2 → SiHCl + HCl", "log10 of the calculated channels' forward rate per second at 200, 300 and 400 °C": {"ωB97M-V": [-18.9, -13.3, -9.4], "PBE0-D3(BJ)": [-17.4, -12.1, -8.4], "r²SCAN-D4": [-18.2, -12.7, -8.9], "ωB97M(2)": [-19.7, -14.0, -10.0], "CCSD(T)": [-19.3, -13.6, -9.7]}}}}, "simulated_growth": {"about": "Simulated every 25 °C. Growth is the metal's atoms a nm² in the last cycle, and counts from 0.15. It's unlimited, as in chemical vapour deposition, if it's over 30 or if a dose of the precursor by itself still deposits over a quarter as much after 200 to 1,900 s of it, on the shared steps, which lack any traps or routes that this cycle's add. That deposit may then still be changing, by tenfold or more. What one reactant deposits otherwise is named at about that share, and etching is a net loss of the metal. Such rates assume an endless supply of gas. Self-limited growth needn't be saturated, since the cycle may clear the residues that stop a reactant by itself. A window is where growth is self-limited, the metal's share of the deposit is within 9 at.% of the film's, the precursor doesn't go on depositing with its residues, and no foreign solid is named. One is named only if it's favoured at the end of every dose (in unlimited growth, of the precursor's), among the elements and the incomplete set of compounds, nearly all binary, that were calculated. The face also has to hold over one atom a nm² of each of its foreign elements, even if only in whole ligands, so a solid may be favoured within a window too. Of several, the one that gains most for each of its atoms is named, though another may be more stable. Wherever growth passed those tests as self-limited, up to five cycles were also run with the precursor's dose 100 times as long, and likewise with that of any co-reactant with Al or Zn. The precursor's part of a deposit is its metal, and that co-reactant's is all the rest. Unless that part was then under 4.5 atoms a nm², or under 7.5 times the usual growth, whole runs followed with the dose 10 and 100 times as long, and one that swings gives its mean. A rise from one length to the next is steep if each usual dose's length adds over 0.15 atoms a nm², and over a quarter of the usual growth. Growth doesn't count as self-limited where that part passes 45 atoms a nm² (80 for the precursor on a metal, with a co-reactant of Si or B, or with one of Al or Zn where the precursor alone deposits under 0.15) with or after a steep rise, even if it then levels off. Where the hundredfold dose gave under 45, but over 13.5 and over 22.5 times the usual growth, a dose 1,000 times as long was run too, which counts only if its own rise is steep. All those runs start from the clean face, which a longer dose can poison sooner, so a rise can be missed. The amounts are given up to 400 °C, and not for the further runs. All four functionals put every checked deposition from a halide, a carbonyl or RuO4 too far uphill, by about half of its enthalpy's mean size, so a lack of growth, or etching, may be false even where they agree.", "doubt": "Any metal from the precursor by itself grows at this compound face's rates, though it would soon cover the face, so such growth may be false. The precursor's carbon has no sink in the model's main runs, so any that stays shuts the face, and limits the growth by assumption. A lack of deposition by the precursor alone, or a window's upper end, is therefore no sign that it's stable. In the other limit, if its carbon can also become graphite with no barrier, which may be too easy, the precursor alone still stops up to 650 °C in rev-vdW-DF2. Other residues, or fragments that don't reach bare C, can still shut the face, so that is no sign of stability either. Each functional takes free Co(acac)2 at its own lowest spin, with 1 unpaired electron in rev-vdW-DF2, but 3 in r²SCAN+rVV10. On the face they all began from rev-vdW-DF2's spin, so one that favours another may bind it too weakly, by up to several tenths of an eV.", "rev-vdW-DF2": {"outcomes": {"50 to 200 °C": "no growth of CoSi, with solid SiO2 favoured", "225 to 350 °C": "no growth of CoSi, with solid C favoured", "375 to 475 °C": "self-limited growth, off the film's composition, with solid C favoured", "500 to 525 °C": "unlimited growth, off the film's composition, with solid SiO2 favoured", "550 °C": "unlimited growth, off the film's composition, with solid SiO2 favoured; the precursor by itself deposits more if its residues can form Co3C (which is unstable to its elements at 300 °C, and so stands for an impure film)", "575 to 650 °C": "unlimited growth, off the film's composition, with solid C favoured; a dose converts or removes nearly all of the main solid within reach, so the amounts may depend on that assumed depth; the precursor by itself deposits more if its residues can form Co3C (which is unstable to its elements at 300 °C, and so stands for an impure film)"}, "°C": [100, 150, 200, 250, 300, 350, 400], "Co in a cycle": [0.0056, 0, 0, 0, 0.005, 0.041, 0.32], "Si in a cycle": [0.011, 0, 0.0064, 0, 0.01, 0.083, 0.65], "Co from the precursor alone, with no sink for its carbon": [0, 0, 0, 0, 0, 0.0091, 0], "Co from the precursor alone, if its residues can form solids, and its carbon graphite, with no barrier": [0, 0, 0, 0, 0, 0.023, 0], "still_changing_in_the_last_cycle": "200 °C", "C left in broken ligands by its first dose": [13, 13, 15, 15, 14, 10, 7.8], "at_350_°C_where_the_cycles_give_no_growth": {"left_on_each_nm2": {"Si*": 13, "CH2CCHCCH*": 2.5, "C2*": 1.6, "CH2CCC*": 0.084}, "most_limiting_step": "C2H2* → C2H2(g), in the dose and purge of Co(acac)2. Its barrier on the bare face is 2.07 eV. Made ten times faster both ways, it raises the growth a few cycles later from 0.041 to 0.31, the most of 34 tried that pile up no residue. Over the last 20 of 200 more cycles the mean growth is 0.31 with that haste, and 0.041 without."}}, "r²SCAN+rVV10": {"°C": [100, 150, 200, 250, 300, 350, 400], "Co in a cycle": [0, 0, 0, 0, 0, 0], "Si in a cycle": [0, 0.0077, 0, 0, 0, 0.0056], "Co from the precursor alone, with no sink for its carbon": [0, 0, 0, 0, 0, 0, 0], "Co from the precursor alone, if its residues can form solids, and its carbon graphite, with no barrier": [0, 0, 0, 0, 0, 0, 0.012], "C left in broken ligands by its first dose": [11], "at_400_°C_where_the_cycles_give_no_growth": {"left_on_each_nm2": {"Si*": 13, "C2*": 5.4, "CH2CCHCCH*": 0.31}, "most_limiting_step": "C2H2* → C2H2(g), in the dose and purge of SiH2Cl2. Its barrier on the bare face is 2.26 eV. Made ten times faster both ways, it raises the growth a few cycles later from 0.048 to 0.12, the most of 33 tried that pile up no residue. Over the last 20 of 200 more cycles the mean growth is 0.12 with that haste, and 0.048 without."}}, "optB88-vdW": {"outcomes": {"50 to 250 °C": "no growth of CoSi, with solid SiO2 favoured", "275 to 300 °C": "no growth of CoSi, with solid C favoured", "325 to 375 °C": "self-limited growth, off the film's composition, with solid C favoured", "400 °C": "self-limited growth, off the film's composition", "425 to 650 °C": "self-limited growth, off the film's composition, with solid SiO2 favoured"}, "°C": [100, 150, 200, 250, 300, 350, 400], "Co in a cycle": [0, 0, 0, 0, 0.067, 0.66, 2.1], "Si in a cycle": [0, 0, 0, 0.005, 0.13, 1.3, 4.2], "Co from the precursor alone, with no sink for its carbon": [0.013, 0, 0, 0, 0, 0, 0], "Co from the precursor alone, if its residues can form solids, and its carbon graphite, with no barrier": [0.013, 0, 0, 0, 0.0054, 0, 0], "still_changing_in_the_last_cycle": "100 °C", "C left in broken ligands by its first dose": [13, 14, 16, 17, 15, 7.1, 4.3], "at_300_°C_where_the_cycles_give_no_growth": {"left_on_each_nm2": {"Si*": 13, "CH2CCHCCH*": 3.0, "C2*": 0.43, "O*": 0.27}, "most_limiting_step": "C2H2* → C2H2(g), in the dose and purge of SiH2Cl2. Its barrier on the bare face is 1.93 eV. Made ten times faster both ways, it raises the growth a few cycles later from 0.067 to 0.24, the most of 36 tried that pile up no residue. Over the last 20 of 200 more cycles the mean growth is 0.26 with that haste, and 0.067 without."}}, "RPBE": {"outcomes": {"50 to 650 °C": "no growth of CoSi"}, "°C": [100, 150, 200, 250, 300, 350, 400], "Co in a cycle": [0, 0, 0, 0, 0, 0, 0], "Si in a cycle": [0, 0, 0, 0, 0, 0, 0], "Co from the precursor alone, with no sink for its carbon": [0, 0, 0, 0, 0, 0, 0], "Co from the precursor alone, if its residues can form solids, and its carbon graphite, with no barrier": [0, 0, 0, 0, 0, 0, 0], "C left in broken ligands by its first dose": [0, 0, 0, 0, 0, 0, 0], "at_400_°C_where_the_cycles_give_no_growth": {"left_on_each_nm2": {"Si*": 13}, "most_limiting_step": "Co(acac)2* → Co(acac)* + acac*, in the dose and purge of Co(acac)2. Its barrier on the bare face is 0.57 eV. Made ten times faster both ways, it raises the growth a few cycles later from 0.001 to 0.0098, the most of 34 tried that pile up no residue. Over the last 20 of 200 more cycles the mean growth is 0.0098 with that haste, and 0.001 without."}}, "rev-vdW-DF2, if every adsorbate crowds every other": {"50 °C": "no growth of CoSi, with solid SiO2 favoured", "75 to 175 °C": "no growth of CoSi", "200 to 275 °C": "no growth of CoSi, with solid C favoured", "300 °C": "no growth of CoSi, with solid SiC favoured", "325 to 650 °C": "no growth of CoSi"}, "rev-vdW-DF2, if a metal atom can join or leave the film with one halogen, as at a kink": {"50 to 200 °C": "no growth of CoSi, with solid SiO2 favoured", "225 to 350 °C": "no growth of CoSi, with solid C favoured", "375 to 475 °C": "self-limited growth, off the film's composition, with solid C favoured", "500 to 525 °C": "unlimited growth, off the film's composition, with solid SiO2 favoured", "550 °C": "unlimited growth, off the film's composition, with solid SiO2 favoured; the precursor by itself deposits more if its residues can form Co3C (which is unstable to its elements at 300 °C, and so stands for an impure film)", "575 to 650 °C": "unlimited growth, off the film's composition, with solid C favoured; a dose converts or removes nearly all of the main solid within reach, so the amounts may depend on that assumed depth; the precursor by itself deposits more if its residues can form Co3C (which is unstable to its elements at 300 °C, and so stands for an impure film)"}}, "one_simulated_cycle": {"about": "Cycle 16 of rev-vdW-DF2's simulation at 400 °C, on each nm². Only the largest amounts are given.", "doses": [{"dose": "Co(acac)2", "gases_given_off_less_taken_up": {"H2(g)": 1.5, "C2H2(g)": 0.69, "CO(g)": 0.64, "Co(acac)2(g)": -0.32, "CO2(g)": 0.0089, "CH2CCHCCH(g)": 0.0087}, "left_after_its_purge": {"Si*": 13, "C2*": 5.9, "O*": 0.64}, "change_in_solids": {"CoSi(s)": 0.32}}, {"dose": "SiH2Cl2", "gases_given_off_less_taken_up": {"SiH2Cl2(g)": -7000, "SiCl2(g)": 7000, "H2(g)": 7000, "HCl(g)": 0.96, "C2H2(g)": 0.4, "SiHCl3(g)": 0.34, "CO(g)": 0.28}, "left_after_its_purge": {"Si*": 13, "C2*": 5.4}, "change_in_solids": {"CoSi2(s)": 0.32, "CoSi(s)": -0.32}}]}, "simulated_window_up_to_400_°C": {"rev-vdW-DF2": "none", "r²SCAN+rVV10": "none", "optB88-vdW": "none", "RPBE": "none", "agreement": "No functional has one.", "rev-vdW-DF2, if every adsorbate crowds every other": "none", "rev-vdW-DF2, if a metal atom can join or leave the film with one halogen, as at a kink": "none", "self-limited growth, without the window's other conditions": {"rev-vdW-DF2": "375 to 400 °C", "r²SCAN+rVV10": "none", "optB88-vdW": "325 to 400 °C", "RPBE": "none"}}}